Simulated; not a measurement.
{"subject": "Segregation of N as an interstitial to the coincidence interface of NiAl(110) with Ru(0001)", "series": ["Guests as interstitials at the coincidence interface of NiAl(110) with Ru(0001), in which the guest changes", "N as an interstitial at the interfaces of NiAl (CsCl type), in which the other material or the faces that meet changes"], "method": "Plane-wave PAW r²SCAN, at a cutoff of 510 eV, with no spin–orbit coupling, zero-point energy or entropy. The periodic cell has 172 sites and one guest for every 0.93 nm² of the interface, 8.1 Å from its images. Its size is fixed, and its second interface, whose atoms are held, is 14.3 Å away across the NiAl. The learned potential PET-MAD proposed forms at the interface from 66 starts. r²SCAN relaxed 6 of those forms, mostly the likeliest to be lowest. The perfect crystal, in a cell of 128 sites, was searched likewise. Throughout, the perfect crystal included, the guest is an added atom. It may prefer another sort of site, which isn't compared here. A guest beside a vacancy wasn't tried, and a large one may lie lower there. Nor was it tried on the sites of the Ru or inside that, where it may lie lower. Relaxations ran to 0.015 eV/Å, looser than the program's default, on 4 k-points with a Gaussian smearing of 0.25 eV. Each energy is a single point on 25 k-points, at a smearing of 0.15 eV, with a search for lower electronic states, extrapolated to no smearing. In those the program solves a few k-points and interpolates to the rest, which isn't its default, and the search's trials take a coarser mesh. The other cells' meshes are about as dense. The other methods are such single points on r²SCAN's lowest structures, scaled to their own volume of NiAl: PBEsol (480 eV, lengths × 0.9993) and RPBE (480 eV, lengths × 1.0186). Neighbours are an element's atoms up to 1.25 times as far as its nearest. A segregation energy is a form's energy less that of the guest's lowest form in the perfect crystal, so a negative one means that the interface binds it. Whether the guest would dissolve or precipitate isn't tested.", "known_errors": "In our tests on 6 cases at interfaces, twice the area moved the lowest segregation energy by 0.04 eV on average (8% of the mean size, and at most 0.11 eV), and the change in the work of separation by 0.07 eV on average (8% of the mean size, and at most 0.18 eV). Harder searches on other potentials found a form over 0.05 eV lower, in the bulk or at the interface, in none of 20 random cases, and on the faces in 4 of 20. None of those tests had a compound wire or SiO2. An added guest in a conducting compound has many forms. ", "lab_check": "Too few measurements could be compared to pass or fail our segregation energies at interfaces. Against the only one, a loosely measured enthalpy at Al's interface with Al₂O₃, r²SCAN bound the guest too weakly, by 57% of the measured size.", "clean_interface": {"method": "r²SCAN", "surface_cells_of_wire_and_partner": [8, 15], "angle_between_their_shortest_lattice_vectors_deg": 30.0, "wire_strain_percent": 0, "partner_principal_strains_percent": [-0.2, -2.2], "wire_thickness_A": 14.3, "partner_thickness_A": 8.7, "wire_atoms_in_a_full_layer": 16, "wire_atoms_added_at_the_interface": 0, "wires_outer_layers": [{"atoms": 16, "spacing_from_the_partners_first_layer_A": 2.24}], "pairs_across_the_interface": {"Al-Ru": {"shortest_A": 2.43, "within_3.2_A": {"pairs_per_nm2": 25.9, "mean_A": 2.75}}, "Ni-Ru": {"shortest_A": 2.44, "within_3.24_A": {"pairs_per_nm2": 24.8, "mean_A": 2.77}}}, "work_of_separation_J_m2": 3.7, "work_of_parting_one_layer_within_the_wire_J_m2": 3.58, "found_by": "learned potentials' searches over translations and the number of the wire's formula units, with the lowest forms relaxed in r²SCAN. The orientation and termination were chosen, and the interface was kept sharp."}, "in_the_perfect_crystal": [{"form": "interstitial", "r²SCAN": {"nearest_site_of_the_clean_cell_A": 1.43, "guest_to_neighbours_A": {"Ni": [1.85, 1.85], "Al": [1.98, 1.98, 1.98, 1.98]}, "guest_Voronoi_volume_A3": 7.3, "largest_move_of_the_host_A": 0.42, "guest_Bader_charge_e": -2.29}}, {"form": "interstitial", "r²SCAN": {"nearest_site_of_the_clean_cell_A": 1.43, "guest_to_neighbours_A": {"Al": [1.79, 1.79], "Ni": [2.0, 2.0, 2.0, 2.0]}, "guest_Voronoi_volume_A3": 7.2, "largest_move_of_the_host_A": 0.35, "guest_Bader_charge_e": -1.92, "above_the_lowest_eV": 0.16}}], "at_the_interface": [{"form": "interstitial, on the plane", "such_places_per_nm2": 2.16, "r²SCAN": {"nearest_site_of_the_clean_cell_A": 1.71, "guest_to_neighbours_A": {"Ni": [1.87], "Ru": [1.95, 1.99, 2.02], "Al": [2.04, 2.13]}, "guest_Voronoi_volume_A3": 8.2, "largest_move_of_the_host_A": 0.23, "guest_Bader_charge_e": -1.48, "segregation_energy_eV": -1.04}}, {"form": "interstitial, on the plane", "such_places_per_nm2": 2.16, "r²SCAN": {"nearest_site_of_the_clean_cell_A": 1.63, "guest_to_neighbours_A": {"Ni": [1.89], "Ru": [1.91, 1.99, 1.99], "Al": [1.91]}, "guest_Voronoi_volume_A3": 8.3, "largest_move_of_the_host_A": 0.29, "guest_Bader_charge_e": -1.41, "segregation_energy_eV": -0.97}}, {"form": "interstitial, on the plane", "such_places_per_nm2": 2.16, "r²SCAN": {"nearest_site_of_the_clean_cell_A": 1.61, "guest_to_neighbours_A": {"Ni": [1.87], "Al": [1.93, 2.32], "Ru": [1.94, 1.96, 2.02]}, "guest_Voronoi_volume_A3": 8.2, "largest_move_of_the_host_A": 0.35, "guest_Bader_charge_e": -1.46, "segregation_energy_eV": -0.79}}, {"form": "interstitial, on the plane", "such_places_per_nm2": 1.08, "r²SCAN": {"nearest_site_of_the_clean_cell_A": 1.56, "guest_to_neighbours_A": {"Ni": [1.85, 1.94], "Ru": [1.94, 1.95, 1.95]}, "guest_Voronoi_volume_A3": 8.2, "largest_move_of_the_host_A": 0.29, "guest_Bader_charge_e": -1.15, "segregation_energy_eV": -0.79}}, {"form": "interstitial, on the plane", "such_places_per_nm2": 1.08, "r²SCAN": {"nearest_site_of_the_clean_cell_A": 1.69, "guest_to_neighbours_A": {"Ni": [1.88, 1.94], "Ru": [1.91, 1.99, 1.99], "Al": [2.48, 2.48]}, "guest_Voronoi_volume_A3": 8.1, "largest_move_of_the_host_A": 0.19, "guest_Bader_charge_e": -1.21, "segregation_energy_eV": -0.75}}, {"form": "interstitial, on the plane", "such_places_per_nm2": 2.16, "r²SCAN": {"nearest_site_of_the_clean_cell_A": 1.4, "guest_to_neighbours_A": {"Al": [1.85], "Ru": [1.89, 2.0, 2.0], "Ni": [1.97]}, "guest_Voronoi_volume_A3": 8.4, "largest_move_of_the_host_A": 0.47, "guest_Bader_charge_e": -1.41, "segregation_energy_eV": -0.65}}], "lowest_form": {"segregation_energy_eV": {"r²SCAN": -1.04, "PBEsol": -1.13, "RPBE": -1.01}, "agreement": "The methods agree on the sign. In r²SCAN, PBEsol and RPBE the interface binds the guest. They span 0.12 eV, or 11% of the largest."}, "cohesion": {"method": "The cell is parted between its two materials by 13 Å of vacuum, with a dipole correction, and relaxed. The change in the work of separation is the guest's energy on the faces less that in its lowest form at the interface (Rice and Wang's measure), so a positive one strengthens it and a negative one embrittles it. This is ideal brittle parting, with no plasticity, and it matters only as far as the guest gathers there. r²SCAN relaxed 5 of the potential's forms on the faces. The two materials stay joined at the cell's second interface.", "lab_check": "This sort missed its lab check, of the sign of a guest's effect on adhesion. With the guest in the lowest form that counted on either face, r²SCAN (in some cases r²SCAN+rVV10) had the right sign in 12 of 13 cases where it lowers a measured adhesion, and in 6 of 11 where it raises one (3 of 11 before we found values on oxides' faces unsound, and stopped counting them). With the guest kept on the wire's face those were 9 of 13 and 9 of 11. Most of the measurements are loose, and a bare face can be far more reactive than a real one.", "doubts": ["Some of these results are doubtful; see the notes after them."], "with_the_guest_on_the_face_of_the_wire": {"form": "added, 0.3 Å beyond the outermost plane of the face of NiAl", "r²SCAN": {"guest_to_neighbours_A": {"Ni": [1.85, 1.85], "Al": [1.98, 1.98, 2.26]}, "largest_move_of_the_host_A": 0.38, "guest_Bader_charge_e": -1.99, "change_in_work_function_eV": -0.1, "segregation_energy_eV": -1.77}, "change_in_work_of_separation_eV_per_guest": {"r²SCAN": -0.73, "PBEsol": -0.54, "RPBE": -0.58}, "at_this_coverage": {"r²SCAN": {"J_m2": -0.13, "percent_of_the_clean_work": -3.4}}, "agreement": "The methods agree on the sign. In r²SCAN, PBEsol and RPBE it lowers the work of this parting, which isn't the easiest. They span 0.19 eV, or 26% of the largest."}, "with_the_guest_on_the_face_of_the_other_material": {"form": "added, 1.1 Å beyond the outermost plane of the face of Ru", "r²SCAN": {"guest_to_neighbours_A": {"Ru": [1.9, 1.91, 1.91]}, "largest_move_of_the_host_A": 0.11, "guest_Bader_charge_e": -0.91, "change_in_work_function_eV": 0.1, "segregation_energy_eV": -2.58}, "change_in_work_of_separation_eV_per_guest": {"r²SCAN": -1.54, "PBEsol": -1.45, "RPBE": -1.57}, "at_this_coverage": {"r²SCAN": {"J_m2": -0.27, "percent_of_the_clean_work": -7.2}}, "agreement": "The methods agree on the sign. In r²SCAN, PBEsol and RPBE it lowers the work of separation of the interface. They span 0.12 eV, or 8% of the largest."}, "notes_on_the_results": {"doubts": ["The clean NiAl parts more easily within itself, so this isn't where the joint would break, and its own atoms may also gain by staying on the other face."]}}, "structure": {"about": "The lowest form at the interface, relaxed in r²SCAN, in Å, from the guest outwards. The interface is normal to z.", "cell": [[0.0, 8.099, 0.0], [-11.454, -4.05, 0.0], [-1.27, 0.0, 22.998]], "atoms": "N 0.00 0.00 0.00; Ni -0.07 1.30 -1.35; Ru -0.80 1.36 1.15; Ru 1.63 -0.05 1.14; Ru -0.75 -1.49 1.15; Al 1.35 -1.02 -1.14; Al -1.64 -0.77 -1.12; Ni 2.52 1.26 -1.12; Ni -0.33 -2.84 -1.10; Ru -3.04 -0.09 1.14; Ni -0.13 -0.82 -3.14; Ru 1.61 2.59 1.19; Ru 0.02 -0.08 3.30; Ru 1.55 -2.82 1.05; Ni -3.03 1.22 -1.13; Al 1.33 1.23 -3.22; Al -1.62 3.19 -1.07; Al -1.59 1.23 -3.17; Al 1.28 3.45 -1.08; Ru -3.02 2.62 1.14; Ru 0.02 2.60 3.25; Ru -2.29 1.26 3.26; Ru 2.29 -1.44 3.23; Ru 2.32 1.25 3.29; Ru -2.27 -1.45 3.25; Ni 2.75 -0.80 -3.11; Ru 3.89 1.26 1.06; Ni 2.99 -2.83 -1.10; Ru -3.02 -2.78 1.16; Ru 3.83 -1.52 1.16; Ru 0.01 -2.79 3.29; Ru -0.70 -4.13 1.16; Ni -3.03 -2.85 -1.30; Al 4.19 -0.59 -1.07; Al 1.30 -2.83 -3.12; Ni -3.02 -0.78 -3.15; Ni -0.14 3.25 -3.10; Al -1.56 -2.83 -3.18; Al -4.42 -0.72 -1.07; Ni 2.74 3.26 -3.09; Al 4.19 3.07 -1.06; Ni -0.13 1.23 -5.18; Al 4.15 1.24 -3.11; Al 1.31 -0.80 -5.17; Al -1.56 -0.80 -5.17; Ru -5.24 1.27 1.12; Ru -0.78 1.26 5.37; Al -4.46 1.23 -3.13; Ru -4.57 -0.09 3.27; Ru 2.30 3.96 3.25; Ru 4.59 -0.10 3.26; Ru 1.55 -0.09 5.41; Ru -0.74 -1.45 5.41; Ru -5.34 -1.47 1.16; Ru 3.84 4.04 1.17; Ru -2.27 -4.13 3.26; Ni -0.12 -2.83 -5.16; Ni 5.77 1.24 -1.10; Ni 2.76 1.23 -5.19; Ni -3.01 1.23 -5.16; Al -4.45 -2.82 -3.19; Ru -3.03 -0.10 5.40; Ru 4.59 2.61 3.26; Ru 1.55 2.60 5.43; Ru 1.54 -2.79 5.35; Al 1.31 3.26 -5.15; Ru -4.57 -2.79 3.24; Al -1.56 3.25 -5.16; Ni 5.58 -0.78 -3.12; Ni 2.73 -2.82 -5.17; Ni -3.02 -4.86 -3.14; Ni -3.00 -2.82 -5.18; Al 4.17 -0.79 -5.17; Ru -3.03 2.61 5.38; Al -4.43 -4.92 -1.06; Ru 3.85 1.26 5.36; Ru 3.83 -1.46 5.39; Ru -3.06 -2.79 5.40; Ru -5.35 -4.11 1.15; Ru -0.73 -4.15 5.39; Al -4.44 -0.79 -5.17; Ni 5.59 3.24 -3.11; Ni -0.12 -0.78 -7.19; Al 4.16 3.26 -5.16; Al 1.31 1.24 -7.20; Al 4.16 5.28 -3.20; Al -1.56 1.24 -7.19; Ru 0.00 -0.02 7.48; Ru -5.32 1.26 5.40; Ni 5.46 5.28 -1.21; Ni 5.58 1.23 -5.17; Ru 3.83 3.97 5.40; Ru -5.33 -1.45 5.39; Ni 2.74 -0.79 -7.20; Ru 4.63 5.31 3.26; Al 1.31 -2.81 -7.18; Ni -2.99 -0.79 -7.19; Ru -4.57 -5.49 3.26; Al -1.55 -2.81 -7.19; Ni -0.12 3.26 -7.18; Ru 0.00 2.53 7.48; Ru 2.25 -1.47 7.47; Ru -2.26 -1.51 7.48; Ru 2.35 1.25 7.53; Ru -2.36 1.26 7.56; Ru 0.00 -2.79 7.61; Ni 2.74 3.26 -7.19; Al -4.44 -4.84 -5.17; Al 4.17 1.24 -7.20; Al -4.42 1.24 -7.20; Ru -5.33 -4.14 5.38; Ru 2.25 3.98 7.47; Ru 4.55 -0.10 7.49; Ru -4.56 -0.08 7.49; Ru -2.26 -4.08 7.48; Al -4.43 -2.81 -7.20; Ru 4.55 2.61 7.49; Ni 5.60 -0.79 -7.20; Ni -2.99 -4.83 -7.19; Ru -4.64 -2.79 7.51; Ni 5.60 5.28 -5.18; Ni -0.13 1.25 -9.21; Al 1.31 -0.78 -9.22; Al -1.54 -0.78 -9.22; Ni -0.10 -2.80 -9.20; Ni 5.60 3.27 -7.20; Ni 2.75 1.24 -9.22; Al 0.05 -1.00 9.71; Ni -2.97 1.24 -9.22; Al 4.16 5.29 -7.19; Al 1.31 3.27 -9.22; Al -1.54 3.27 -9.21; Ni -1.19 1.26 9.77; Ni 1.26 1.26 9.76; Ni 2.73 -2.81 -9.21; Ni -2.98 -2.81 -9.20; Al -2.85 -0.62 9.70; Al 4.17 -0.78 -9.22; Al 2.95 -0.63 9.69; Al -4.41 -0.78 -9.22; Ni -1.62 -2.79 9.73; Ni 1.73 -2.79 9.71; Ru 4.59 5.31 7.49; Al 0.05 3.51 9.71; Ru -4.56 -5.51 7.49; Al -2.85 3.13 9.70; Al 2.95 3.14 9.69; Al 4.17 3.27 -9.22; Ni -4.36 1.26 9.75; Ni 4.45 1.25 9.74; Ni 5.60 1.24 -9.24; Ni -4.16 -2.79 9.90; Al -5.67 -0.79 9.70; Al -4.41 -4.83 -9.22; Ni -0.11 -0.78 -11.28; Al 1.31 1.25 -11.18; Al -1.53 1.25 -11.27; Al -1.53 -2.80 -11.17; Ni 2.74 -0.79 -11.28; Ni -2.97 -0.76 -11.25; Al 1.32 -2.80 -11.27; Ni -0.11 3.28 -11.27; Ni 5.60 5.29 -9.20; Ni 4.32 5.31 9.92; Ni 2.74 3.28 -11.28; Al 4.15 1.25 -11.28; Al -4.41 1.25 -11.20; Al -5.67 -4.80 9.70; Al -4.40 -2.80 -11.22; Ni 5.61 -0.75 -11.25; Ni -2.97 -4.84 -11.25; Ni 5.61 3.25 -11.25; Al 4.17 5.30 -11.18"}, "run_times": ["relaxations with the learned potential PET-MAD, which propose the guest's sites, 4 runs (128 to 172 atoms): 113 to 431 s each on 16 vCPUs (AMD EPYC, Intel Xeon).", "r²SCAN relaxation, 13 runs (128 to 173 atoms): 128 to 1,547 s each on 8 vCPUs (AMD EPYC, Intel Xeon).", "r²SCAN single point, with a search for lower electronic states, in the DFT code, 3 runs (128 to 129 atoms): 34 to 36 s each on one H200.", "PBEsol stresses of the perfect crystal, for its lattice, in the DFT code (2 atoms): 5 s on 16 vCPUs (AMD EPYC).", "PBEsol single point, with a search for lower electronic states, in the DFT code, 5 runs (129 to 173 atoms): 22 to 59 s each on one H100.", "PBEsol single point, with a search for lower electronic states, in the DFT code (128 atoms): 19 s on one H200.", "RPBE stresses of the perfect crystal, for its lattice, in the DFT code (2 atoms): 7 s on 16 vCPUs (AMD EPYC).", "RPBE single point, with a search for lower electronic states, in the DFT code, 6 runs (128 to 173 atoms): 21 to 63 s each on one H100.", "r²SCAN single point, with a search for lower electronic states, in the DFT code, 7 runs (172 to 173 atoms): 1,219 to 4,245 s each on 16 vCPUs (AMD EPYC, AMD EPYC 9755, Intel Xeon).", "PBEsol single point, with a search for lower electronic states, in the DFT code (172 atoms): 1,315 s on 16 vCPUs (AMD EPYC).", "RPBE single point, with a search for lower electronic states, in the DFT code (172 atoms): 790 s on 16 vCPUs (Intel Xeon).", "r²SCAN relaxation (172 atoms): 482 s on 16 vCPUs (Intel Xeon).", "r²SCAN relaxation, 6 runs (172 to 173 atoms): 15 to 24 s each on one H100.", "r²SCAN single point, with a search for lower electronic states, in the DFT code, in which at least one calculation stopped for want of memory: 428 s on 16 vCPUs (Intel Xeon).", "r²SCAN single point, with a search for lower electronic states, in the DFT code (172 atoms): 1,471 s on 32 vCPUs (Intel Xeon).", "r²SCAN single point, with a search for lower electronic states, in the DFT code, 3 runs (173 atoms): 98 to 116 s each on one H100.", "PBEsol single point, with a search for lower electronic states, in the DFT code, in which at least one calculation stopped for want of memory: 138 s on 16 vCPUs (Intel Xeon).", "PBEsol single point, with a search for lower electronic states, in the DFT code (172 atoms): 575 s on 32 vCPUs (Intel Xeon).", "RPBE single point, with a search for lower electronic states, in the DFT code, in which at least one calculation stopped for want of memory: 327 s on 16 vCPUs (Intel Xeon).", "RPBE single point, with a search for lower electronic states, in the DFT code (172 atoms): 542 s on 32 vCPUs (AMD EPYC)."]}